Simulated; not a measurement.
{"formula": "NiRhP", "space_group": "P4/nmm", "property": "surface energy and work function", "of": {"face": "(0 0 1)", "termination": "Rh, with P at 0.71 Å beneath it as cut"}, "method": {"name": "r²SCAN on a slab", "program": "dft", "known_error": "In our r²SCAN tests, work functions were 0.2 eV too low on average and up to 0.7 (37 faces of 16 crystals), and five elements' mean surface energies within 21% of measurement; compounds' are untested."}, "notes": ["The surface stress is rough: in our test on one face of a metal, it went from 0.8 to 1.9 N/m with the mesh and the thickness.", "The cut breaks 32.8 Rh–Rh (2.91 Å) and 16.4 Rh–P (2.24 Å) bonds per nm², for the two new faces together.", "The slab is bare and stoichiometric. A learned potential (PET-OMat) chose its cut and starting positions, from which r²SCAN relaxed it. A reconstruction may have been missed, and no other thickness was tried."], "structure": {"origin_choice": 2, "cell": {"a": 3.491, "c": 5.833}, "sites": [["Ni", "2a", 0.75, 0.25, 0], ["Rh", "2c", 0.25, 0.25, 0.3682], ["P", "2c", 0.25, 0.25, 0.753]], "relaxed_in": "r²SCAN", "starting_structure": "a calculated one from the Materials Project", "slab": {"atoms": 18, "thickness_A": 17.5, "surface_cell": {"a": 3.49, "b": 3.49, "gamma": 90.0}}}, "values": {"surface_energy_J_per_m2": 2.08, "work_function_eV": 4.46, "tensile_surface_stress_averaged_over_directions_N_per_m": 4.4, "outer_atoms_move_out_from_slab_middle_A": {"Rh": -0.14}}, "ground_state": {"method": "r²SCAN", "program": "dft", "energy_above_hull_meV_per_atom": 0, "magnetic_order": "none"}, "run_times": {"this_property": ["The learned potential PET-OMat, first guess at the structure, which DFT may not use (6 atoms): 16 s on 4 vCPUs (AMD EPYC).", "The learned potential PET-OMat, screening and relaxations of candidate slabs, 3 runs (at most 112 atoms): from 32 s (1 face) to 1.9 min (12 faces) on 16 vCPUs, summing to 3.1 min.", "r²SCAN relaxation in a fixed cell, 3 runs (cell with vacuum, 5 steps): from 14 s (18 atoms, 121 k-points) to 53 s (30 atoms, 64 k-points) on 16 vCPUs (AMD EPYC), summing to 92 s.", "r²SCAN single point, 3 runs (cell with vacuum): from 18 s (18 atoms, 256 k-points) to 38 s (24 atoms, 160 k-points) on 16 vCPUs (AMD EPYC), summing to 86 s.", "r²SCAN single point, 3 runs (6 atoms): from 16 s (3,072 k-points) to 89 s (3,509 k-points) on 4 vCPUs (AMD EPYC), summing to 2.2 min.", "Together these used 1.8 vCPU-hours.", "These runs were for 3 cuts of its faces together."]}}